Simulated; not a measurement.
{"formula": "CuPN2", "space_group": "I-42d", "property": "Seebeck coefficient against doping and temperature", "of": {"carriers": "electrons"}, "method": {"name": "Boltzmann equation at a constant relaxation time, on HSE06's bands with spin–orbit coupling, as our own script fitted them to its levels and r²SCAN's", "program": "The DFT code and BoltzTraP2 26.3.1", "known_error": "In our only tests with gaps over 1 eV in r²SCAN, on three oxides and TiCoSb, whose gaps reach 2.2 eV, it fell short of all 14 measured coefficients, typically by a third."}, "notes": ["BoltzTraP2 interpolated the bands from 199 k-points that symmetry leaves distinct, and misses further points near the edges by about 1 meV.", "Each mass is that of one parabolic band with as many electrons and the same conductivity or Seebeck coefficient.", "The values without an axis are for grains of all orientations side by side.", "While one sign of carrier conducts, the coefficient depends on how the relaxation time changes with energy, and not on its length. The second set of values has scattering in proportion to the density of states, which in doped crystals missed measurements by more, nearly always falling short, and sometimes had the wrong sign.", "The highest power factor is sought among the dopings of 10¹⁷ to 10²¹ per cm³ that give the coefficient the carriers' own sign, and leave the Fermi level within 0.5 eV of the gap.", "Doping only moves the Fermi level in the static crystal's bands, which is crude at 10²¹ per cm³. Phonon drag and polarons are left out, and whether the crystal can be so doped or so heated isn't calculated.", "The remaining notes are on the crystal's structure and ground state.", "The gap in r²SCAN is typically 20 to 30% too narrow, by our tests."], "caution": "Some of these results are doubtful; see the notes after them.", "structure": {"cell": {"a": 4.461, "c": 7.692}, "sites": [["Cu", "4a", 0, 0, 0], ["P", "4b", 0, 0, 0.5], ["N", "8d", 0.3341, 0.25, 0.125]], "relaxed_in": "r²SCAN", "starting_structure": "a calculated one from the Materials Project"}, "values": {"net_doping_per_cm3": [1e+18, 1e+19, 1e+20, 1e+21], "seebeck_coefficient_microvolt_per_K": {"300 K": [-374, -186, -55, null], "600 K": [-463, -268, -102, null], "900 K": [-516, -320, -142, null]}, "seebeck_coefficient_with_scattering_by_density_of_states_microvolt_per_K": {"300 K": [-327, -146, -35, null], "600 K": [-416, -224, -70, null], "900 K": [-467, -272, -101, null]}, "seebeck_coefficient_by_axis_microvolt_per_K": {"a": {"300 K": [-374, -185, -54, null], "600 K": [-462, -268, -102, null], "900 K": [-515, -319, -141, null]}, "c": {"300 K": [-374, -187, -56, null], "600 K": [-465, -271, -105, null], "900 K": [-519, -323, -144, null]}}, "conductivity_over_relaxation_time_1e18_per_ohm_m_s": {"300 K": [0.072, 0.72, 6.9, null], "600 K": [0.07, 0.7, 6.8, null], "900 K": [0.069, 0.69, 6.7, null]}, "conductivity_over_relaxation_time_by_axis_1e18_per_ohm_m_s": {"a": {"300 K": [0.08, 0.8, 7.6, null], "600 K": [0.078, 0.78, 7.5, null], "900 K": [0.076, 0.76, 7.3, null]}, "c": {"300 K": [0.056, 0.55, 5.5, null], "600 K": [0.055, 0.55, 5.4, null], "900 K": [0.055, 0.55, 5.4, null]}}, "fermi_level_above_the_conduction_band_bottom_eV": {"300 K": [-0.05, 0.03, 0.19, null], "600 K": [-0.15, -0.02, 0.18, null], "900 K": [-0.27, -0.08, 0.16, null]}, "conductivity_mass_in_electron_masses": {"300 K": [0.39, 0.39, 0.41, null], "600 K": [0.4, 0.4, 0.41, null], "900 K": [0.41, 0.41, 0.42, null]}, "seebeck_mass_in_electron_masses": {"300 K": [0.39, 0.39, 0.4, null], "600 K": [0.39, 0.39, 0.4, null], "900 K": [0.4, 0.4, 0.4, null]}, "highest_power_factor_over_relaxation_time_1e10_W_per_m_K2_s": {"300 K": 2.6, "600 K": 7.4, "900 K": 13}, "doping_at_that_power_factor_per_cm3": {"300 K": 2e+19, "600 K": 6e+19, "900 K": 1e+20}, "seebeck_coefficient_at_that_power_factor_microvolt_per_K": {"300 K": -131, "600 K": -130, "900 K": -132}, "gap_of_these_bands_eV": 3.27}, "ground_state": {"method": "r²SCAN", "program": "dft", "energy_above_hull_meV_per_atom": 16, "magnetic_order": "none"}, "notes_on_the_results": {"notes": ["The bands are r²SCAN's, corrected by a fit to HSE06's own levels at 57 k-points. Near the edges the fit misses a point that is left out of it by about 4 meV, on average.", "The bands have a gap of 3.27 eV, against a gap of 2.13 eV in r²SCAN with spin–orbit coupling.", "Within 0.3 eV of their bottom, the conduction bands have minima at Γ (one valley).", "A null Seebeck coefficient at one doping is where the Fermi level would lie over 0.5 eV beyond the gap, which wasn't calculated."]}, "run_times": {"this_property": ["r²SCAN+SOC single point with band energies, 2 runs (8 atoms, 5×5×5 k-mesh): 8 s (bands at 66 k-points) and 13 s (bands at 110 k-points) on 16 vCPUs (AMD EPYC).", "r²SCAN+SOC single point with band energies, 4 runs (8 atoms, 5×5×5 k-mesh): from 11 s (bands at 6 k-points) to 27 s (bands at 12 k-points) on 4 vCPUs (AMD EPYC), summing to 68 s.", "Gaussian-process model of a hybrid's correction to the bands, 3 runs: 2 to 3 s each on 4 vCPUs (AMD EPYC), summing to 7 s.", "HSE06+SOC single point with band energies, 2 runs (8 atoms, 75 k-points, light settings): 3.2 min (bands at 20 k-points) and 5.8 min (bands at 25 k-points) on 16 vCPUs.", "BoltzTraP2, band interpolation and Boltzmann transport (8 atoms, 14 bands, 199 irreducible k-points): 18 s on 4 vCPUs (AMD EPYC).", "BoltzTraP2, band interpolation and search for valleys (8 atoms, 14 bands, 199 irreducible k-points): 6 s on 4 vCPUs (AMD EPYC).", "Together these used 2.6 vCPU-hours."]}}